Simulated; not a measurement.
{"formula": "Zr4CuZn", "space_group": "P4/mmm", "property": "optical response and colour of a metal", "method": {"name": "r²SCAN", "program": "dft", "known_error": "In our tests on 21 metals, its reflectance near 633 nm missed the measured one by 4 percentage points in the median, but by 19 to 28 in copper, TiN and AuAl₂, and in an earlier test by 38 in VN."}, "notes": ["The spectrum is that of independent particles, without local fields or spin–orbit coupling. The free electrons' damping isn't calculated, but taken as 0.1 eV. The transitions between bands are smeared by 0.1 eV, and their lifetimes, which would smooth peaks and dips, are left out.", "A reflectance is a flat surface's at normal incidence, and the colour is that of its mirror reflection in daylight. They and ε are means over polarisations. The film is free-standing and has that mean ε, and the sunlight is AM1.5G. The sphere is far smaller than the wavelength, and a value for a range is a mean over photon energy. The dip is the lowest clear local minimum from 390 to 750 nm, and its place is only rough.", "The lowest plasmon is taken as the first energy at which ε₁ rises through zero with an ε₂ under 2, or under 5 if that zero is sharp. The strongest peak of energy loss can lie far higher. Over 8 eV ε₁ often grazes zero, so the plasmon can be many eV wide, and another zero could have counted. Its energy hasn't been tested against measurement."], "values": {"unscreened_plasma_energy_of_free_electrons_eV": 3.69, "least_unscreened_plasma_energy_over_polarisations_eV": 3.0, "polarisation_of_plasmon_and_onset": "across c", "lowest_plasmon_eV": 15.87, "interband_onset_eV": null, "reflectance_percent": {"450 nm": 60, "550 nm": 56, "633 nm": 57, "650 nm": 57}, "permittivity_at_633_nm": {"ε1": -0.69, "ε2": 22}, "dip_in_reflectance": {"wavelength_nm": 520, "reflectance_percent": 55}, "interband_ε2": {"0.5 eV": 51, "0.75 eV": 43, "1 eV": 41, "1.25 eV": 31, "1.5 eV": 28, "2 eV": 22, "3 eV": 14, "5 eV": 9.1}, "plasmonic_quality_−ε1/ε2_at_633_nm": 0.03, "colour_CIELAB": {"L*": 80, "a*": 2, "b*": -3, "C*": 3}, "sunlight_absorbed_by_an_opaque_piece_percent": 40, "daylight_through_a_10_nm_film_percent": 20, "width_of_hyperbolic_range_eV": 0.0, "absorption_of_a_small_sphere_in_water_um2_per_um3": {"400 to 700 nm": 13, "700 to 1350 nm": 4.6}, "mean_interband_ε2_from_800_to_2500_nm": 38}, "structure": {"cell": {"a": 3.254, "c": 11.24}, "sites": [["Zr", "2g", 0, 0, 0.3421], ["Zr", "2h", 0.5, 0.5, 0.151], ["Cu", "1a", 0, 0, 0], ["Zn", "1d", 0.5, 0.5, 0.5]], "relaxed_in": "r²SCAN", "starting_structure": "a calculated one from the Open Quantum Materials Database"}, "ground_state": {"method": "r²SCAN", "program": "dft", "energy_above_hull_meV_per_atom": 11, "magnetic_order": "none"}, "notes_on_the_results": {"notes": ["The free electrons' plasma energy is 3.69 eV (4.0 across c and 3.0 along c). The plasmon is given for light polarised across c, where the crystal conducts best. That polarisation's ε₁ first rises through zero at 0.82 eV, but with an ε₂ of 38 that is too damped to count as a plasmon. The lowest zero that is sharp, or has little loss, is the plasmon at 15.87 eV.", "For light polarised across c, the ε₂ of the transitions between bands is already over 1 at 0.3 eV, the lowest energy that is looked at, so no onset is given. A clear window, in which it stays under 1 just above the plasmon, is looked for only where the plasmon lies under 5 eV.", "At 633 nm, by axis, ε is 3.1 + 22i across c and −8.4 + 24i along c. Depending on the polarisation, it reflects 53% across c and 64% along c, a contrast of 11 points.", "The absorption of a small sphere of it in water has no strong, clear peak between 0.5 and 5 eV, but rises to 57 μm² per μm³ by 5 eV. The sphere's plasmon needs ε₁ near −3.5 and a small ε₂.", "From 1.31 eV to 2.49 eV, ε₁ is negative for one polarisation and positive for another, and that is the widest of several such stretches. But to count as hyperbolic it has to be larger in size than ε₂ in both, and no such range is 0.05 eV wide. Within that stretch it comes nearest at 1.52 eV, where ε is 5.9 + 25i across c and −7.8 + 35i along c."]}, "run_times": {"this_property": ["r²SCAN single point with independent-particle optics (6 atoms, 484 k-points, 55 empty bands, k·p interpolation between the k-points): 9.5 min on 4 vCPUs (AMD EPYC)."]}}